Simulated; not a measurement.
{"formula": "BaSi7P10", "space_group": "P1", "property": "point defect", "of": {"defect": "interstitial H"}, "method": {"name": "r²SCAN supercell at one k-point, searched from several starting structures in PBEsol, corrected for its size, and set against HSE06's band edges", "program": "VASP 6.6.1, with our DFT code for the band edges and the permittivity, and pydefect 0.10.1 for the correction", "known_error": "Hydrogen's levels were 0.07 eV from measured ones on average in eight semiconductors; formation energies were 0.5 eV off for Schottky and Frenkel pairs, nearly all in halides, and a like calculation of neutral oxygen vacancies was 0.8 eV off."}, "notes": ["Charges from +1 to −1 were calculated, in a supercell of 54 atoms whose images lie 9.6 Å apart. There, at one mean-value k-point, away from Γ, VASP relaxed eleven defect structures with PBEsol, and then, with r²SCAN, the best at each charge that the defect held. A relaxation stops, often at its first step in the second functional, once it is predicted to gain under 4 meV more in the first or 8 meV in the second, and that gain is counted. One that runs out of steps may have up to 50 meV left. The size correction (after Kumagai and Oba) uses a static permittivity of 13.2 to 14.4 by axis."], "caution": "Some of these results are doubtful; see the notes after them.", "structure": {"cell": {"a": 6.218, "b": 8.157, "c": 8.203, "alpha": 106.8, "beta": 98.75, "gamma": 105.32}, "sites": [["Ba", "1a", -0.002, 0.0011, 0.0004], ["Si", "1a", 0.0407, 0.825, 0.4482], ["Si", "1a", 0.2354, 0.586, 0.0878], ["Si", "1a", 0.4145, 0.2986, 0.7394], ["Si", "1a", 0.4861, 0.6427, 0.5236], ["Si", "1a", 0.5692, 0.0114, 0.3634], ["Si", "1a", 0.6651, 0.3833, 0.1722], ["Si", "1a", 0.9463, 0.4645, 0.6196], ["P", "1a", 0.1008, 0.3566, 0.8182], ["P", "1a", 0.2087, 0.7265, 0.6459], ["P", "1a", 0.2784, 0.092, 0.4575], ["P", "1a", 0.3527, 0.4327, 0.2535], ["P", "1a", 0.4493, 0.8453, 0.0837], ["P", "1a", 0.5436, 0.1678, 0.9136], ["P", "1a", 0.6659, 0.554, 0.7262], ["P", "1a", 0.7554, 0.9069, 0.5576], ["P", "1a", 0.8352, 0.255, 0.3486], ["P", "1a", 0.9178, 0.6393, 0.1659]], "relaxed_in": "r²SCAN", "starting_structure": "a calculated one from the Open Quantum Materials Database"}, "values": {"host_band_gap_eV": 1.38, "stable_charges": [1, -1], "further_charges_may_be_stable": true, "transition_levels": [{"charges": "+1/-1", "above_valence_band_eV": 1.35, "below_conduction_band_eV": 0.03}], "formation_energy_with_fermi_level_at_valence_band_top_eV": {"+1": -0.07, "-1": 2.62}, "formation_energy_with_fermi_level_in_mid_gap_eV": 0.61, "growth_for_these_energies": {"favours_the_defect": "most", "chemical_potentials_from_elements_at_0_K_eV": {"H": -0.71}, "in_equilibrium_with": ["H₂ gas at 1000 K and 1 bar"]}}, "ground_state": {"method": "r²SCAN", "program": "our DFT code", "energy_above_hull_meV_per_atom": 0, "magnetic_order": "none"}, "notes_on_the_results": {"notes": ["Aligned by the mean electrostatic potential, HSE06's valence-band top lies 0.29 eV below r²SCAN's, and its conduction-band bottom 0.09 eV above r²SCAN's, whose gap is 1.00 eV with the supercell's settings. Unless it is said below, a deep level stays put while those edges move, so its depth changes by that edge's shift.", "The level (+1/−1) takes more than one electron at once, but there the charge 0 lies 0.00 eV higher by a hydrogen-like estimate, so near that a negative U isn't shown.", "At a charge of +1, it has 1 P at 1.42 Å. At a charge of −1, it has 3 Si at 1.79 to 2.05 Å.", "H₂ is taken as no richer than at 1000 K and 1 bar, and all else is at 0 K. With the Fermi level less than 0.07 eV above the valence-band top its energy is below zero, so it would form until it had pushed the Fermi level back.", "The level (+1/−1) lies so near the conduction-band bottom that the charge −1 may not be stable. Only its likeliest places were calculated, so a lower one may have been missed. Only the nearest neighbours are listed, so longer bonds may be left out.", "The remaining notes are on the crystal's structure and ground state.", "At its size, the gap in r²SCAN is typically 20 to 40% too narrow, by our tests, and can be under half the real one."]}, "run_times": {"this_property": ["Our DFT code, r²SCAN single point (18 atoms, 36 k-points): 16 s on 4 vCPUs (AMD EPYC).", "Our DFT code, HSE06 single point with band energies (18 atoms, 45 k-points, bands at 5 k-points): 11 min on 32 vCPUs (AMD EPYC).", "Our DFT code, r²SCAN single point with band energies (18 atoms, 60 k-points, bands at 4 k-points): 9 s on 16 vCPUs (AMD EPYC).", "Our DFT code, r²SCAN DFPT Γ-point phonons, permittivity and Born charges with their ground state (18 atoms, 80 k-points, further k-points of its own for the field's response): 3.5 min on 16 vCPUs (AMD EPYC).", "pydefect, finite-size charge corrections, 11 runs: 2 to 3 s each on 4 vCPUs, summing to 23 s.", "Its runs, timed or not, include those on the perfect crystal, and any on an element, but not those behind its hull of competing phases."]}}